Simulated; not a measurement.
{"formula": "RhZnIn2", "space_group": "P6_3/mmc", "property": "Bader charges", "method": {"name": "r²SCAN, with Bader's analysis of the density", "program": "our DFT code", "known_error": "In our tests on over 100 crystals, our DFT code's and VASP's mean charges of an element differed by 0.01 e in the median, and by about 0.3 e at most, in perchlorates, where our DFT code's match a calculation with all the electrons."}, "notes": ["A Bader charge is not an oxidation state: in a salt it's usually smaller, and in an alloy it also counts how the atoms share the space.", "Our own script averages the atoms' charges, and gives any maximum of the density on a bond between two like atoms of a non-metal or metalloid to those atoms.", "Electrons between the atoms, as in an electride, count as an atom's unless the density has a maximum there."], "structure": {"cell": {"a": 4.425, "c": 8.624}, "sites": [["Rh", "2c", "1/3", "2/3", 0.25], ["Zn", "2b", 0, 0, 0.25], ["In", "4f", "1/3", "2/3", 0.5817]], "relaxed_in": "r²SCAN", "starting_structure": "a calculated one from the Alexandria database"}, "values": {"mean_charges_e": {"Rh": -0.96, "Zn": 0.23, "In": 0.37}, "mean_basin_volumes_Å3": {"Rh": 19.9, "Zn": 14.8, "In": 19.2}}, "ground_state": {"method": "r²SCAN", "program": "our DFT code", "energy_above_hull_meV_per_atom": 60, "magnetic_order": "none"}, "run_times": {"this_property": ["Our DFT code, r²SCAN single point with Bader charges (8 atoms, 726 k-points): 16 s on 4 vCPUs (AMD EPYC)."]}}